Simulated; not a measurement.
{"formula": "Fe3Pt", "space_group": "R-3m", "property": "optical response and colour of a metal", "method": {"name": "r²SCAN", "program": "dft", "known_error": "In our tests on 21 metals, its reflectance near 633 nm missed the measured one by 4 percentage points in the median, but by 19 to 28 in copper, TiN and AuAl₂, and in an earlier test by 38 in VN."}, "notes": ["The spectrum is that of independent particles, without local fields or spin–orbit coupling. The free electrons' damping isn't calculated, but taken as 0.1 eV. The transitions between bands are smeared by 0.1 eV, and their lifetimes, which would smooth peaks and dips, are left out.", "A reflectance is a flat surface's at normal incidence, and the colour is that of its mirror reflection in daylight. They and ε are means over polarisations. The film is free-standing and has that mean ε, and the sunlight is AM1.5G. The sphere is far smaller than the wavelength, and a value for a range is a mean over photon energy. The dip is the lowest clear local minimum from 390 to 750 nm, and its place is only rough.", "These are the figures of the magnetic order that is given, and can change much with that order. The plasma energy and colour can be far off if the moments are false.", "The lowest plasmon is taken as the first energy at which ε₁ rises through zero with an ε₂ under 2, or under 5 if that zero is sharp. The strongest peak of energy loss can lie far higher. Over 8 eV ε₁ often grazes zero, so the plasmon can be many eV wide, and another zero could have counted. Its energy hasn't been tested against measurement.", "The remaining notes are on the crystal's structure and ground state.", "r²SCAN puts the magnetic metals Cr, Fe and Co too low in energy beside many of their compounds, so one that has been made can seem unstable, most of all where that element is among its competing phases.", "r²SCAN can give a metal moments that are too large, or that the real one lacks, and can choose the wrong order."], "caution": "The crystal's structure or ground state is in some doubt; see the notes after the results.", "values": {"unscreened_plasma_energy_of_free_electrons_eV": 6.6, "least_unscreened_plasma_energy_over_polarisations_eV": 6.34, "polarisation_of_plasmon_and_onset": "along c", "lowest_plasmon_eV": 13.44, "interband_onset_eV": null, "reflectance_percent": {"450 nm": 52, "550 nm": 57, "633 nm": 58, "650 nm": 58}, "permittivity_at_633_nm": {"ε1": -4.0, "ε2": 19}, "dip_in_reflectance": {"wavelength_nm": 400, "reflectance_percent": 49}, "interband_ε2": {"0.5 eV": 52, "0.75 eV": 38, "1 eV": 29, "1.25 eV": 23, "1.5 eV": 19, "2 eV": 19, "3 eV": 13, "5 eV": 6.0}, "plasmonic_quality_−ε1/ε2_at_633_nm": 0.21, "colour_CIELAB": {"L*": 80, "a*": 0, "b*": 4, "C*": 4}, "sunlight_absorbed_by_an_opaque_piece_percent": 34, "daylight_through_a_10_nm_film_percent": 24, "width_of_hyperbolic_range_eV": 0.0, "absorption_of_a_small_sphere_in_water_um2_per_um3": {"400 to 700 nm": 16, "700 to 1350 nm": 5.1}, "mean_interband_ε2_from_800_to_2500_nm": 30}, "structure": {"cell": {"a": 8.319, "c": 2.617}, "sites": [["Fe", "9d", 0.5, 0, 0.5], ["Pt", "3b", 0, 0, 0.5]], "relaxed_in": "r²SCAN", "starting_structure": "a calculated one from the Alexandria database"}, "ground_state": {"method": "r²SCAN", "program": "dft", "energy_above_hull_meV_per_atom": 60, "magnetic_order": "ferromagnetic"}, "notes_on_the_results": {"notes": ["The free electrons' plasma energy is 6.60 eV (6.3 across c and 7.1 along c). The plasmon is given for light polarised along c, where the crystal conducts best. That polarisation's ε₁ first rises through zero at 2.52 eV, but with an ε₂ of 13 that is too damped to count as a plasmon. The lowest zero that is sharp, or has little loss, is the plasmon at 13.44 eV.", "For light polarised along c, the ε₂ of the transitions between bands is already over 1 at 0.3 eV, the lowest energy that is looked at, so no onset is given. A clear window, in which it stays under 1 just above the plasmon, is looked for only where the plasmon lies under 5 eV.", "The absorption of a small sphere of it in water has no strong, clear peak between 0.5 and 5 eV, but rises to 83 μm² per μm³ by 5 eV. The sphere's plasmon needs ε₁ near −3.5 and a small ε₂.", "From 2.53 eV to 3.26 eV, ε₁ is negative for one polarisation and positive for another, and that is the widest of several such stretches. But to count as hyperbolic it has to be larger in size than ε₂ in both, and no such range is 0.05 eV wide. Within that stretch it comes nearest at 3.11 eV, where ε is −1.5 + 13i across c and 1.7 + 16i along c.", "The remaining notes are on the crystal's structure and ground state.", "The crystal lies 60 meV per atom above another structure of this formula, one from Alexandria in space group Pm-3n.", "Another structure of this formula, a measured one (COD 1523353) in space group Pm-3m, lies 8 meV per atom below the crystal."]}, "run_times": {"this_property": ["r²SCAN single point with independent-particle optics (4 atoms, 4,394 k-points, 78 bands, k·p interpolation between the k-points, spin-polarised): 74 s on 16 vCPUs (Intel Xeon)."]}}